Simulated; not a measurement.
{"formula": "HgIn4P4S", "space_group": "R3m", "property": "point defect", "of": {"defect": "Hg vacancy"}, "method": {"name": "HSE06 supercell at one k-point, with the atoms held where r²SCAN+rVV10 left them after a search in PBEsol, and corrected for its size", "program": "VASP 6.6.1, with our DFT code for the band gap and the permittivities, and pydefect 0.10.1 for the correction", "known_error": "This sort of defect wasn't checked systematically, but donors' levels deeper than 0.1 eV were 0.3 eV from measured ones on average, and anion vacancies' 0.5 eV; it binds localised holes less deeply than our study in r²SCAN, by up to 2 eV in the widest gaps."}, "notes": ["Charges from +2 to −2 were calculated, in a supercell of 70 atoms whose images lie 11.0 Å apart. There, at one mean-value k-point, away from Γ, VASP relaxed 25 defect structures with PBEsol, and then, with r²SCAN+rVV10, the best at each charge that the defect held. A relaxation stops, often at its first step in the second functional, once it is predicted to gain under 4 meV more in the first or 8 meV in the second, and that gain is counted. One that runs out of steps may have up to 50 meV left. The size correction (after Kumagai and Oba) uses a static permittivity of 13.1 to 15.1 by axis.", "At a charge of 0 or above, the vacancy's holes can bond the anions around it in many ways. So further starting structures brought those anions together, or moved one towards the empty site. The most promising new structures, if any, were also relaxed in r²SCAN+rVV10, and count where it finds them clearly lower. A still lower one isn't ruled out.", "The remaining notes are on the crystal's structure and ground state.", "Without spin–orbit coupling, a narrow gap in r²SCAN+rVV10 of a compound of Sb, Te, Hg or Tl can be too wide as well as too narrow."], "caution": "Some of these results are doubtful; see the notes after them.", "structure": {"cell": {"a": 4.158, "c": 51.099}, "sites": [["Hg", "3a", 0, 0, 0], ["In", "3a", 0, 0, 0.1974], ["In", "3a", 0, 0, 0.3976], ["In", "3a", 0, 0, 0.5969], ["In", "3a", 0, 0, 0.7975], ["P", "3a", 0, 0, 0.0481], ["P", "3a", 0, 0, 0.2474], ["P", "3a", 0, 0, 0.4477], ["P", "3a", 0, 0, 0.8475], ["S", "3a", 0, 0, 0.6455]], "relaxed_in": "r²SCAN+rVV10", "starting_structure": "a calculated one, made by putting other elements into a structure from the Materials Project or the Crystallography Open Database and relaxing it with the learned potential PET-OMat"}, "values": {"host_band_gap_eV": 1.17, "stable_charges": [2, -1, -2], "transition_levels": [{"charges": "+2/-1", "above_valence_band_eV": null, "below_conduction_band_eV": null}, {"charges": "-1/-2", "above_valence_band_eV": 0.65, "below_conduction_band_eV": 0.51}]}, "ground_state": {"method": "r²SCAN+rVV10", "program": "our DFT code", "energy_above_hull_meV_per_atom": 26, "magnetic_order": "none"}, "notes_on_the_results": {"notes": ["VASP then ran HSE06 on six of the defect's structures and on the perfect cell, with the atoms held. Those are the states that were stable in r²SCAN or might become so, and the hybrid hasn't tested any other charge. The valence-band top is the perfect cell's highest level, moved by r²SCAN's step from its k-point to the true top, and the gap of 1.2 eV is HSE06's by our DFT code. These values leave out spin–orbit coupling, which narrows the ground state's gap by 0.04 eV.", "A hybrid can put a charge's structures and spins in another order than r²SCAN+rVV10 does, and tends to favour bonds between anions. So any other one that r²SCAN+rVV10 had relaxed was to be repeated too, if by r²SCAN+rVV10's differences of energy it would come within 0.2 eV of being stable in HSE06, or within 0.8 eV where it has more such bonds than r²SCAN+rVV10's choice. None came so near.", "As the Fermi level rises through the gap, the defect's charge goes from +2 to −1, then −2. (−1/−2) lies 0.65 eV above the valence-band top and 0.51 eV below the conduction-band bottom.", "At a charge of −2, its nearest P (at first 2.46 Å away) moves about 0.35 Å inwards, and its 3 nearest S (at first 2.63 Å away) move about 0.15 Å inwards. At a charge of −1, with one unpaired electron and 73% of the atoms' spin on one P, its nearest P (at first 2.46 Å away) moves about 0.15 Å outwards, and its 3 nearest S (at first 2.63 Å away) move about 0.2 Å inwards. At a charge of +2, one P atom nearby moves 2.8 Å, into the empty site, and then has 3 S at 2.16 Å.", "With self-interaction taken out, the study in r²SCAN traps a hole 0.54 eV from the valence-band top, at a charge of −1. Methods can differ by half an eV or more on such a carrier, even on one structure.", "At a charge of +2 it has in effect become P on Hg's site beside a vacancy of P. No barrier to that change was calculated, so a plain vacancy may persist, with other levels. Only the nearest neighbours are listed, so longer bonds may be left out.", "Separate calculations, on this crystal or similar ones, suggest that, at a charge of +2 or +1, the vacancy may have a lower structure than this search found. So the values that this is estimated to change most aren't given, and others may be off by some tenths of an eV. The other values and notes are for the structures that were found, which may persist behind a barrier that wasn't calculated."]}, "run_times": {"this_property": ["Our DFT code, r²SCAN single point, 2 runs (10 atoms): 12 s (49 k-points) and 19 s (196 k-points) on 4 vCPUs (AMD EPYC).", "Our DFT code, r²SCAN single point with band energies, 2 runs (10 atoms, 121 k-points): 11 s (bands at 3 k-points) and 28 s (bands at 72 k-points) on 4 vCPUs (AMD EPYC).", "Our DFT code, HSE06 single point with band energies (10 atoms, 100 k-points, bands at 1 k-point): 29 min on 16 vCPUs (AMD EPYC).", "Our DFT code, r²SCAN single point with band energies (10 atoms, 100 k-points, bands at 4 k-points): 9 s on 4 vCPUs (AMD EPYC).", "Our DFT code, r²SCAN DFPT Γ-point phonons, permittivity and Born charges with their ground state (10 atoms, 121 k-points, 800-point k-mesh for the density and further k-points of its own for the field's response): 1.8 min on 16 vCPUs (AMD EPYC).", "pydefect, finite-size charge corrections, 32 runs: 2 to 6 s each on 4 vCPUs, summing to 1.9 min.", "Its runs, timed or not, include those on the perfect crystal, and the semilocal search for the defect's structures."]}}